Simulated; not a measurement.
{"formula": "Y6WO12", "space_group": "R-3", "property": "barrier to an ion's migration", "of": {"ion": "Y", "charge": 3, "mechanism": "vacancy", "path": "the easiest"}, "method": {"name": "r²SCAN in a supercell, on paths from nudged elastic bands in the learned potential PET-OMat", "program": "The DFT code, with UPET 0.3.1 and ASE 3.30 for the paths"}, "notes": ["The barrier is the least energy, above the lowest form of one isolated vacancy, at which the hops that were found join into an endless path. The energy to make the vacancy, its binding to other defects, and zero-point motion are left out.", "The potential's own values and the size corrections come from structures that the learned potential PET-OMat relaxed and DFT didn't. The potential was trained on PBE, and has no notion of charge.", "Each energy has its own size correction, for the strain between the defect and its periodic copies, which the potential finds in a cell of 171 atoms. By a sum over point charges, the charge's interaction with its copies makes the barrier too high by about 1.7 eV divided by the static permittivity, which wasn't calculated.", "Within one search, any second potential only recalculates the energies, with no atom moved, and its figures aren't given here.", "The search follows a limited number of forms and hops, and can miss a lower path.", "Fixed settings of the search for hops, unless a run says otherwise: BFGS relaxes the defect's forms to 0.015 eV/Å or for 150 steps, whichever comes first. A band starts with 5 to 9 images between its ends, and has springs of 1 eV/Å² and the improved tangent. FIRE moves it to 0.3 eV/Å or for 25 steps, and then, with its top image climbing and looser limits for the others, to 0.04 eV/Å or for 80 steps. A band that passes a resting place is split there. A top image that hasn't settled is then moved on its own, by BFGS. A hop is given up if its ends relax to other places, if over 0.12 eV/Å is left on its top image, or if an atom jumps over 2.2 Å between images. In a larger cell BFGS relaxes each form and saddle to 0.01 eV/Å or for 110 steps, with a saddle kept from moving along its band. Any band still running 120 minutes into the search is stopped, and so is any relaxation at 180 minutes.", "Fixed settings of DFT's correction of a hop: it takes up to 10 quasi-Newton steps, which start from the potential's force constants and move no atom over 0.2 Å. They end once the next is predicted to change the energy by under 0.02 eV, or 0.06 after the last that is allowed, and that change is added. A saddle whose first forces reach 0.15 eV/Å (rms) is also tested by a step off it, if any step is left.", "The values leave out spin–orbit coupling.", "The remaining notes are on the crystal's structure and ground state.", "In a wide-gap oxide of Ti, V, Nb, Ta, Mo or W, the gap in r²SCAN is typically 0 to 15% below the measured edge of absorption, by our tests."], "values": {"barrier_eV": 2.63, "path_crosses_the_crystal": "along c", "hops_calculated_in_DFT": [{"between": "two Y sites", "length_Å": 3.59, "saddle_above_the_lowest_form_eV": 2.63}], "neighbours_of_the_moving_ion": {"at_the_limiting_saddle": "4 O at 2.09 to 2.38 Å", "nearest_other_atom_there": "O at 2.59 Å", "nearest_O_there_had_they_not_moved": "1.80 to 2.86 Å", "nearest_O_when_it_is_on_its_lattice_site": "6 at 2.18 to 2.42 Å"}, "size_correction_in_the_barrier_eV": -0.07, "by_the_learned_potential_alone": {"barrier_eV": 2.65, "energies_along_the_limiting_hop_without_size_correction_eV": [0.01, 0.31, 1.37, 2.28, 2.54, 2.72, 2.02, 0.54, 0.02], "limiting_hop_bows_by_Å": 0.8}}, "structure": {"cell": {"a": 9.762, "c": 9.324}, "sites": [["Y", "18f", 0.0419, 0.2545, 0.6439], ["W", "3a", 0, 0, 0], ["O", "18f", 0.0318, 0.2234, 0.4002], ["O", "18f", 0.0374, 0.1824, 0.8878]], "relaxed_in": "r²SCAN", "starting_structure": "a measured one from the Crystallography Open Database"}, "ground_state": {"method": "r²SCAN", "program": "dft", "energy_above_hull_meV_per_atom": 0, "magnetic_order": "none"}, "notes_on_the_results": {"notes": ["The supercell has 57 atoms and repeats every 9.3 Å, with the crystal's lattice held. The vacancy is made by removing Y³⁺, against a uniform background charge, so no polaron goes with it. A real vacancy may take a lower charge than that. PET-MAD was tried first, but didn't reach the saddle of a hop that might decide the barrier.", "On the potential's vacancy and saddle, r²SCAN found forces of 1.19 eV/Å (rms). Relaxing them in r²SCAN moved atoms by up to 0.39 Å. That took 6 steps for the vacancy and 7 steps for the saddle.", "No barrier is given for all three directions, since with the charge of Y as a simple ion, the supercell of one of the vacancy's forms has no gap left, so either that isn't its charge or the supercell is too small.", "PET-OMat learned the oxides and fluorides of W with a Hubbard U."]}, "run_times": {"this_property": ["The learned potential PET-MAD, relaxations and nudged elastic bands for a vacancy's hops (56 atoms, at least 4 paths, minima and saddles relaxed again with 170 atoms): 23 min on 16 vCPUs (AMD EPYC).", "The learned potential PET-OMat, relaxations and nudged elastic bands for a vacancy's hops (56 atoms, at least 4 paths, minima and saddles relaxed again with 170 atoms): 16 min on 16 vCPUs (AMD EPYC).", "The learned potential PET-OMat, finite-difference Hessian to precondition DFT's steps, 2 runs (56 atoms): 25 s each on 4 vCPUs (AMD EPYC).", "r²SCAN single point, 16 runs (56 atoms, 1 k-point, charged cell): 9 to 13 s each on 4 vCPUs (AMD EPYC), summing to 2.8 min.", "Together these used 11 vCPU-hours."]}}